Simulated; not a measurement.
{"formula": "TiRhPtSn", "space_group": "I-4m2", "property": "magnetic ground state among collinear orders", "method": {"name": "r²SCAN", "program": "dft", "known_error": "On metals with no moment on V to Ni or in an f shell in our tests, it told rightly whether a magnet has a net moment or is an antiferromagnet in 4 of 7, gave moments to 7 of 18 that have no magnetic order, and made weak magnets' moments several times too large. Its competing phases and elements may have used any of our builds. Put on one zero, their energies agreed within 0.13 meV per atom in nine of ten, but about one magnetic run in fifty ended in another state."}, "notes": ["The moments are spins alone, and a site's is that within a sphere whose radius is about 0.4 of its atom's shortest bond.", "The values with spin–orbit coupling rest on a further run, with no atom moved and the spins started along c. All the others leave it out.", "The polarisation is averaged over about 0.1 eV."], "caution": "Some of these results are doubtful; see the notes after them.", "values": {"magnetic_order": "ferromagnetic", "kind_of_order_is_decided_in_this_method": true, "net_moment_μB_per_formula_unit": 0.88, "magnetisation_T": 0.16, "site_moments_μB": {"Ti": 0.41, "Rh": 0.27, "Pt": 0.13}, "spin_polarisation_at_fermi_level_percent": 24, "with_spin_orbit": {"sizes_of_spin_moments_μB": {"Ti": 0.4, "Rh": 0.26}, "net_spin_moment_μB_per_formula_unit": 0.86}, "without_it_on_the_same_k_points": {"sizes_of_spin_moments_μB": {"Ti": 0.4, "Rh": 0.27}, "net_spin_moment_μB_per_formula_unit": 0.88}, "list_of_orders": [{"order": "parallel spins", "energy_meV_per_magnetic_atom": 0}, {"order": "spins opposed in half of the Ti–Ti pairs at 4.10 Å, half at 4.79 Å and all at 5.79 Å (no moment on Rh)", "energy_meV_per_magnetic_atom": 6.9}, {"order": "spins opposed in half of the Ti–Ti pairs at 4.10 Å, half at 4.79 Å and half at 5.79 Å (0.1 μB on Rh)", "energy_meV_per_magnetic_atom": 8.5}, {"order": "spins opposed in none of the Ti–Ti pairs at 4.10 Å, all at 4.79 Å and none at 5.79 Å (no moment on Rh)", "energy_meV_per_magnetic_atom": 12.6}]}, "structure": {"cell": {"a": 4.095, "c": 7.644}, "sites": [["Ti", "2a", 0, 0, 0], ["Rh", "2c", 0, 0.5, 0.25], ["Pt", "2d", 0, 0.5, 0.75], ["Sn", "2b", 0, 0, 0.5]], "relaxed_in": "r²SCAN", "starting_structure": "a calculated one from the Alexandria database"}, "ground_state": {"method": "r²SCAN", "program": "dft", "energy_above_hull_meV_per_atom": 108}, "notes_on_the_results": {"notes": ["By their coarse meshes of k-points, the list's energies can be several meV off.", "DFT often gives a metal weak moments that the real one lacks, so this one's may not be real.", "This is the lowest state found from 11 collinear starts. The list's distances and energies, per Ti or Rh atom, are from rougher runs with fewer k-points, on the structure relaxed from parallel spins. With the two compared states relaxed and with the full k-points, the best other state lies 5.9 meV per Ti or Rh atom higher. The list leaves out further states, from +13.4 up."]}}